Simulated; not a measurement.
{"formula": "La6SeCl8", "space_group": "R-3", "property": "electric field gradients and quadrupole couplings", "method": {"name": "r²SCAN+rVV10", "program": "dft", "known_error": "In our tests on 74 crystals, 83 quadrupole couplings of various elements lay typically 10% from the measured ones, and within 25% four times in five, though small ones can be far off."}, "notes": ["The gradients are for atoms at rest. Vzz is the tensor's principal value of largest size. A coupling is the size of eQVzz/h, for the isotope's tabulated quadrupole moment Q (Stone, IAEA, INDC(NDS)-0833, 2021). A site's number counts its element's sites in the structure's order."], "caution": "Some of these results are doubtful; see the notes after them.", "values": {"sites": {"La": {"Vzz_1e21_V_per_m2": -4.7, "asymmetry": 0.37, "isotope": "139La", "quadrupole_coupling_size_MHz": 23.4, "highest_NQR_line_MHz": 4.95}, "Se": {"Vzz_1e21_V_per_m2": null}, "Cl1": {"Vzz_1e21_V_per_m2": 1.42, "asymmetry": 0.0, "Vzz_axis": "along c", "isotope": "35Cl", "quadrupole_coupling_size_MHz": 2.81, "highest_NQR_line_MHz": 1.4}, "Cl2": {"Vzz_1e21_V_per_m2": 1.23, "asymmetry": 0.69, "Vzz_axis": "at right angles to c", "isotope": "35Cl", "quadrupole_coupling_size_MHz": 2.43, "highest_NQR_line_MHz": 1.31}}}, "structure": {"cell": {"a": 7.196, "c": 27.819}, "sites": [["La", "18f", 0.0009, 0.3426, 0.9417], ["Se", "3a", 0, 0, 0], ["Cl", "6c", 0, 0, 0.3336], ["Cl", "18f", 0.0013, 0.3259, 0.1183]], "relaxed_in": "r²SCAN+rVV10", "starting_structure": "a calculated one from the Alexandria database"}, "ground_state": {"method": "r²SCAN+rVV10", "program": "dft", "energy_above_hull_meV_per_atom": 62, "magnetic_order": "none"}, "notes_on_the_results": {"notes": ["In 10²¹ V/m², Vzz comes out as −0.05 (asymmetry 0.00) at Se. That isn't given as a value, since it changes much with the k-points.", "By Löwdin's projections, Cl1's p orbital along the axis of Vzz holds 1.71 electrons, and the two across it 1.72 each on average; Cl2's p orbital along the axis of Vzz holds 1.79 electrons, and the two across it 1.81 each on average. These counts move charge from anions to cations, so they compare only between sites with like neighbours, and to about 0.03 electron. In our tests an imbalance of under 0.2 electron followed the gradient poorly.", "At La, a coarser mesh of k-points may change the gradient by up to a quarter, or by 0.04 × 10²¹ V/m² where it is small."]}, "run_times": {"this_property": ["r²SCAN+rVV10 single point with electric field gradients, 2 runs (15 atoms): 20 s (245 k-points) and 28 s (500 k-points) on 16 vCPUs (Intel Xeon).", "r²SCAN+rVV10 single point (15 atoms, 245 k-points): 40 s on 16 vCPUs (Intel Xeon).", "Together these used 23 vCPU-minutes."]}}